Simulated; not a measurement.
{"formula": "ZnInAlO4", "space_group": "Cmcm", "property": "point defect", "of": {"defect": "Mg on In's site"}, "method": {"name": "r²SCAN supercell at one k-point, searched from several starting structures in PBEsol, relaxed in VASP, given its energies by single points in our DFT code, corrected for its size, and set against HSE06's band edges", "program": "VASP 6.6.1 for the supercells' structures, with our DFT code for their energies, our DFT code for the band edges and the permittivity, and pydefect 0.10.1 for the correction", "known_error": "Twenty-four acceptors' levels were 0.26 eV from measured ones on average, and mostly too deep, and localised holes were up to 0.8 eV too deep; formation energies were 0.5 eV off for Schottky and Frenkel pairs, nearly all in halides, and a like calculation of neutral oxygen vacancies was 0.8 eV off. All those tests but the oxygen vacancies' had VASP's energies for the supercells, and not our DFT code's. The cells weren't relaxed again in our DFT code, which would usually change the energies only slightly. A capture's relaxation and emission peak are more sensitive to that."}, "notes": ["Charges from +1 to −1 were calculated, in a supercell of 84 atoms whose images lie 9.7 Å apart. There, at one mean-value k-point, away from Γ, VASP relaxed eight defect structures with PBEsol, and then, with r²SCAN, the best at each charge that the defect held. A relaxation stops, often at its first step in the second functional, once it is predicted to gain under 4 meV more in the first or 8 meV in the second, and that gain is counted. One that runs out of steps may have up to 50 meV left. The size correction (after Kumagai and Oba) uses a static permittivity of 8.0 to 18.5 by axis.", "The remaining notes are on the crystal's structure and ground state.", "The gap of an oxide of Zn, Cd, In or tetravalent Sn in r²SCAN is often half the real one."], "caution": "Some of these results are doubtful; see the notes after them.", "values": {"host_band_gap_eV": 3.33, "stable_charges": [0, -1], "further_charges_may_be_stable": true, "transition_levels": [{"charges": "0/-1", "above_valence_band_eV": 1.19, "below_conduction_band_eV": 2.15, "kind": "hole localised at the defect"}], "formation_energy_with_fermi_level_at_valence_band_top_eV": {"0": 1.26, "-1": 2.44}, "formation_energy_with_fermi_level_in_mid_gap_eV": 0.78, "growth_for_these_energies": {"favours_the_defect": "most", "chemical_potentials_from_elements_at_0_K_eV": {"Mg": -4.85, "In": -2.98}, "in_equilibrium_with": ["the phases into which the crystal would decompose, in its place", "O₂ gas at 1000 K and 1 bar", "solid In₂O₃ from the Materials Project", "solid MgO from the Materials Project"]}, "unpaired_electrons": {"0": 1, "-1": 0}, "capture_of_a_carrier": {"charge_before": 0, "captures": "electron", "zero_phonon_line_eV": 2.15, "relaxation_energy_eV": 1.14, "mean_phonon_energy_meV": 59, "huang_rhys_factor": 19.3, "classical_barrier_to_nonradiative_capture_eV": 0.22, "emission_peak_if_radiative_eV": 1.01, "emission_width_at_300_K_eV": 0.68}}, "structure": {"cell": {"a": 5.771, "b": 8.797, "c": 6.348}, "sites": [["Zn", "4c", 0, 0.3353, 0.25], ["In", "4a", 0, 0, 0], ["Al", "4c", 0, 0.6494, 0.25], ["O", "8f", 0, 0.2409, 0.5213], ["O", "8g", 0.2355, 0.5143, 0.25]], "relaxed_in": "r²SCAN", "starting_structure": "a calculated one from the Alexandria database"}, "ground_state": {"method": "r²SCAN", "program": "our DFT code", "energy_above_hull_meV_per_atom": 92, "magnetic_order": "none"}, "notes_on_the_results": {"notes": ["Aligned by the mean electrostatic potential, HSE06's valence-band top lies 0.87 eV below r²SCAN's, and its conduction-band bottom 0.22 eV above r²SCAN's, whose gap is 2.24 eV with the supercell's settings. Unless it is said below, a deep level stays put while those edges move, so its depth changes by that edge's shift.", "The formation energies and levels are from single points in our DFT code with r²SCAN, at the same k-point, on the structures that VASP relaxed: the perfect cell's and the defect's at charges of +1, 0 and −1, and also as the trapped hole distorts it. The elements' energies are our DFT code's too, as the chemical potentials are. The structures, the spins, the orbitals that decide which states count and the relaxation that follows a capture are VASP's. So are r²SCAN's own gap and band edges above, and the energy by which the perfect crystal traps a carrier, which therefore compares only roughly with the energies here.", "At the level (0/−1) the hole is localised on a single O (one with 1 Al, 1 Mg and 1 Zn neighbours). Its energy is taken from the orbital that it empties, in the distorted cell with that orbital filled, since r²SCAN would spread it out, and moves with the valence-band top from r²SCAN to HSE06. It isn't known whether the defect can turn positive, since no starting structure put a second hole into the first one's distortion.", "At a charge of −1, it has 6 O at 2.06 to 2.17 Å, where In had 6 O at 2.12 to 2.21 Å. At a charge of 0 the defect has the localised hole. 70% of its orbital is on one O, with 21% in all on two more O nearby. The first O's bond to Al, of 1.73 Å, lengthens by 0.09 Å, its bond to Zn, of 1.90 Å, lengthens by 0.06 Å, and its bond to Mg, of 2.06 Å, lengthens by 0.17 Å. Farther out, two O at 2.93 Å move most, by 0.24 Å inwards.", "These energies put the crystal 92 meV per atom above its competing phases of other formulas, so it is taken as level with them, which narrows the chemical potentials' range or fixes them.", "At a charge of 0 the defect can capture an electron from the conduction-band bottom, which frees 2.15 eV. The atoms then move, by 2.5 amu^½ Å in mass-weighted distance, and give 1.14 eV to phonons, so the emission peaks at 1.01 eV. Of that relaxation, 0.37 eV is the correction for the cell's size, mostly for the ions' polarisation beyond it. The motion and its forces are only those within the cell. By the forces that set off that motion, the phonons' mean energy is 59 meV, and so the Huang–Rhys factor is 19. That makes the band 0.61 eV wide at half its height in the cold, and 0.68 eV at 300 K. The two states' parabolas cross 0.22 eV up, which is the classical barrier to capture without light. Any error in HSE06's gap passes into these energies. Stiff modes rule the phonons' mean energy, so the Huang–Rhys factor is a lower bound. In our tests in GaN, this method's emission peaks were 0.15 to 0.9 eV too low.", "By this method a hole also traps itself in the perfect crystal, by 0.55 eV, so no more than the rest of its depth binds it to the defect.", "O₂ is taken as no richer than at 1000 K and 1 bar, and all else is at 0 K. With the Fermi level less than 0.89 eV below the conduction-band bottom its energy is below zero, so it would form until it had pushed the Fermi level back. No growth is in equilibrium with so unstable a crystal. Its own atoms' chemical potentials are on average 0.09 eV higher than those that are used, and one element's may be many times that, which would shift the formation energies, but not the levels.", "Only the nearest neighbours are listed, so longer bonds may be left out. HSE06 often makes so wide a gap too narrow, by a few tenths of an eV or, in the widest, by over 2 eV, so levels may lie further from one edge or both than is given, and one just inside the true gap may be missed. The edges' error also passes into the formation energies of charged states, and of those with a shallow or localised carrier."]}, "run_times": {"this_property": ["Our DFT code, r²SCAN single point, 6 runs: from 17 s (14 atoms, 60 k-points) to 95 s (84 atoms, 1 k-point, spin-polarised) on 4 vCPUs (Intel Xeon), summing to 4.7 min.", "Our DFT code, HSE06 single point (14 atoms, 64 k-points): 25 s on 16 vCPUs (AMD EPYC).", "Our DFT code, r²SCAN single point with band energies, 2 runs (14 atoms, 180 k-points): 10 s (bands at 4 k-points) and 24 s (bands at 16 k-points) on 4 vCPUs (Intel Xeon).", "Our DFT code, r²SCAN DFPT Γ-point phonons, permittivity and Born charges with their ground state (14 atoms, 90 k-points, further k-points of its own for the field's response): 3.3 min on 4 vCPUs (Intel Xeon Platinum 8375C).", "pydefect, finite-size charge corrections, 17 runs: 2 to 4 s each on 4 vCPUs (AMD EPYC), summing to 42 s.", "Its runs, timed or not, include those on the perfect crystal, and any on an element, but not those behind its hull of competing phases."]}}